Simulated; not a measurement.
{"formula": "SrSn4Se8", "space_group": "R-3m", "property": "band gap", "method": {"name": "HSE06, without phonons or spin–orbit coupling, but for the values that name the coupling", "program": "dft", "known_error": "In our tests HSE06 closed several narrow gaps, of up to 0.3 eV, and an optical one of 0.75 eV. A zero can also be false where the real crystal has a lower symmetry."}, "notes": ["The calculation keeps the crystal's symmetry, so it could miss a gap that needs orbitals or charges to order, or atoms to pair."], "values": {"band_gap_eV": 0.0, "band_gap_with_spin_orbit_eV": 0.0}, "structure": {"cell": {"a": 7.835, "c": 22.345}, "sites": [["Sr", "3a", 0, 0, 0], ["Sn", "3b", 0, 0, 0.5], ["Sn", "9d", 0.5, 0, 0.5], ["Se", "6c", 0, 0, 0.2368], ["Se", "18h", 0.164, 0.836, 0.0951]], "relaxed_in": "r²SCAN+rVV10", "starting_structure": "a calculated one from the Alexandria database"}, "ground_state": {"method": "r²SCAN+rVV10", "program": "dft", "energy_above_hull_meV_per_atom": 84, "band_gap_eV": 0.0, "band_gap_with_spin_orbit_eV": 0.0, "magnetic_order": "none"}, "notes_on_the_results": {"notes": ["When HSE06 is made self-consistent with spin–orbit coupling, there is still no gap."]}, "run_times": {"this_property": ["HSE06 single point with band energies (13 atoms, 50 k-points, bands at 3 k-points): 64 s on 16 vCPUs (AMD EPYC).", "r²SCAN+SOC single point with band energies (13 atoms, 108 k-points, with a search for the band edges over many further k-points): 24 s on 16 vCPUs (AMD EPYC).", "HSE06+SOC single point with band energies (13 atoms, 50 k-points, bands at 1 k-point): 6.9 min on 16 vCPUs (AMD EPYC).", "r²SCAN single point, 2 runs (13 atoms): 8 s (25 k-points) and 28 s (245 k-points) on 4 vCPUs (AMD EPYC).", "r²SCAN single point with band energies (13 atoms, 5×5×5 k-mesh, bands at 90 k-points): 11 s on 16 vCPUs (AMD EPYC).", "Together these used 2.3 vCPU-hours."]}}